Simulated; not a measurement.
{"formula": "PtSn", "space_group": "P6_3/mmc", "property": "relaxed structure and ground state", "method": {"name": "HSEsol", "program": "dft", "in_general": "The crystal is relaxed with density functional theory in a plane-wave PAW code, using HSEsol, a hybrid of PBEsol with a quarter of exact exchange at short range, with spin. DFT starts from a learned potential's guess (PET-MAD or PET-OMat) where that lies near the starting structure, and from the starting structure too where the guess goes far. A few collinear magnetic orders are tried wherever a moment survives, and the relaxation keeps the starting symmetry unless such an order lowers it. All this is at 0 K, for perfectly ordered crystals, without zero-point energy, spin–orbit coupling, a Hubbard U or long-range dispersion forces. Here r²SCAN relaxes each crystal first and searches its magnetic orders. HSEsol then relaxes it again on a coarser k-mesh, and its energy is corrected to the usual mesh by the change that r²SCAN shows between the two. In HSE06, where we tested it, that leaves an error of about 2 meV per atom in an insulator, and up to 20 in a metal. Where both functionals give a crystal no moments and a gap of over 0.15 eV, and r²SCAN shows that the coarser mesh displaces its structure, that is corrected in the same way.", "caveats": ["HSEsol keeps HSE06's screening length, which HSE06's authors chose partly by its agreement with 13 solids' measured band gaps."]}, "notes": ["HSEsol began from r²SCAN's result, and ran on a coarser k-mesh. Its energy is corrected to the usual mesh by the change that r²SCAN shows between the two, which in a metal leaves it uncertain by 5 to 20 meV per atom."], "structure": {"cell": {"a": 4.091, "c": 5.427}, "sites": [["Pt", "2a", 0, 0, 0], ["Sn", "2c", "1/3", "2/3", 0.25]], "relaxed_in": "HSEsol", "starting_structure": "a measured one from the Crystallography Open Database", "before_relaxation": {"space_group": "P6_3/mmc", "cell": {"a": 4.108, "c": 5.45}, "sites": [["Pt", "2a", 0, 0, 0], ["Sn", "2c", "1/3", "2/3", 0.25]]}}, "values": {"volume_Å3_per_atom": 19.66, "density_g_per_cm3": 13.25, "formation_energy_eV_per_atom": -0.713, "band_gap_eV": 0.0, "magnetic_order": "none"}, "measured": ["Measured at an unlisted temperature: a = 4.108 Å and c = 5.450 Å (Durussel et al., Journal of Alloys and Compounds 215, 175, 1994; COD 1539840). The relaxed volume is 1.2% smaller."], "notes_on_the_results": {"notes": ["Relaxed PtSn: space group P6_3/mmc, 4 atoms in the primitive cell, 19.66 Å³ per atom, 13.25 g/cm³", "Neighbours: Pt has 2 Pt at 2.71 Å and 6 Sn at 2.72 Å. Sn has 6 Pt at 2.72 Å. The shortest Sn–Sn distance is 3.60 Å.", "Formation energy: −0.713 eV per atom, from fcc Pt (space group Fm-3m, ferromagnetic in the lowest state that our search found in HSEsol, unlike the real metal) and grey Sn (space group Fd-3m).", "Magnetism: no moments. No lower state with moments came from a search in r²SCAN, or from a start with high spins in HSEsol.", "r²SCAN had relaxed the crystal to 20.29 Å³ per atom.", "Band gap (HSEsol): none, so it is a metal."]}, "run_times": {"this_calculation": ["r²SCAN single point, 6 runs (4 atoms): from 3 s (180 k-points, spin-polarised) to 7 s (3,072 k-points) on 4 vCPUs (AMD EPYC), summing to 24 s.", "r²SCAN relaxation (4 atoms, 567 k-points, 5 steps): 5 s on 4 vCPUs (AMD EPYC).", "r²SCAN relaxation (4 atoms, 3,072 k-points, 4 steps): 6 s on 16 vCPUs (AMD EPYC).", "HSEsol single point, 3 runs (4 atoms, 384 k-points): from 32 s to 57 s (spin-polarised) on 16 vCPUs, summing to 2.0 min.", "HSEsol relaxation (4 atoms, 384 k-points, 5 steps): 93 s on 16 vCPUs (AMD EPYC).", "Together these used 61 vCPU-minutes."]}}